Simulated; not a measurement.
{"formula": "C6H18CoHgN4Sb2Se5", "space_group": "P-1", "property": "Bader charges", "method": {"name": "r²SCAN+rVV10, with Bader's analysis of the density", "program": "our DFT code", "known_error": "In our tests on over 100 crystals, our DFT code's and VASP's mean charges of an element differed by 0.01 e in the median, and by about 0.3 e at most, in perchlorates, where our DFT code's match a calculation with all the electrons."}, "notes": ["Sites are numbered by element in the order of the structure's list, and are given only where an element's atoms differ by 0.05 e or more.", "A Bader charge is not an oxidation state: in a salt it's usually smaller, and in an alloy it also counts how the atoms share the space.", "Our own script averages the atoms' charges, and gives any maximum of the density on a bond between two like atoms of a non-metal or metalloid to those atoms.", "The values leave out spin–orbit coupling.", "The remaining notes are on the crystal's structure and ground state.", "Without a U, the gap in r²SCAN+rVV10 of a compound with moments on an open d shell can be several times too narrow.", "r²SCAN+rVV10 can choose the wrong magnetic order, or give one to a crystal that really has none."], "values": {"mean_charges_e": {"N": -1.14, "H": 0.16, "Hg": 0.38, "Co": 1.13, "Sb": 0.94, "C": 0.32, "Se": -0.72}, "charges_of_unlike_sites_e": {"N1": -1.16, "N2": -1.14, "N3": -1.1, "N4": -1.16, "H1": 0.03, "H2": 0.03, "H3": 0.41, "H4": 0.42, "H5": 0.41, "H6": 0.04, "H7": 0.02, "H8": 0.03, "H9": 0.05, "H10": 0.03, "H11": 0.4, "H12": 0.02, "H13": 0.03, "H14": 0.05, "H15": 0.04, "H16": 0.4, "H17": 0.02, "H18": 0.41, "Se1": -0.69, "Se2": -0.67, "Se3": -0.77, "Se4": -0.76, "Se5": -0.71}, "mean_basin_volumes_Å3": {"N": 11.7, "H": 5.4, "Hg": 25.5, "Co": 12.0, "Sb": 27.2, "C": 7.6, "Se": 34.8}}, "structure": {"cell": {"a": 7.467, "b": 10.552, "c": 12.591, "alpha": 69.29, "beta": 79.85, "gamma": 88.17}, "sites": [["N", "2i", 0.0136, 0.2607, 0.275], ["N", "2i", 0.1674, 0.961, 0.2373], ["N", "2i", 0.2133, 0.2252, 0.08], ["N", "2i", 0.4772, 0.2267, 0.209], ["H", "2i", -0.0052, 0.1143, 0.0689], ["H", "2i", 0.0373, 0.3655, 0.9848], ["H", "2i", 0.0312, 0.9353, 0.2649], ["H", "2i", 0.0589, 0.3457, 0.2852], ["H", "2i", 0.0838, 0.7842, 0.654], ["H", "2i", 0.1541, 0.6125, 0.8378], ["H", "2i", 0.1462, 0.7846, 0.8275], ["H", "2i", 0.1648, 0.4267, 0.064], ["H", "2i", 0.1567, 0.9017, 0.0931], ["H", "2i", 0.1799, 0.1412, 0.9535], ["H", "2i", 0.2358, 0.8805, 0.2823], ["H", "2i", 0.362, 0.9805, 0.0917], ["H", "2i", 0.3633, 0.6465, 0.9505], ["H", "2i", 0.4018, 0.3456, 0.9326], ["H", "2i", 0.4313, 0.4192, 0.0989], ["H", "2i", 0.435, 0.8506, 0.7888], ["H", "2i", 0.4736, 0.1836, 0.0092], ["H", "2i", 0.4857, 0.7271, 0.7387], ["Hg", "2i", 0.159, 0.3328, 0.7196], ["Co", "2i", 0.2243, 0.1309, 0.2733], ["Sb", "2i", 0.2982, 0.5736, 0.378], ["Sb", "2i", 0.4287, 0.1719, 0.5326], ["C", "2i", 0.0647, 0.6983, 0.8313], ["C", "2i", 0.0894, 0.3384, 0.0662], ["C", "2i", 0.1434, 0.1186, 0.0469], ["C", "2i", 0.2138, 0.983, 0.113], ["C", "2i", 0.3999, 0.2708, 0.0197], ["C", "2i", 0.4944, 0.3273, 0.0911], ["Se", "2i", 0.1258, 0.342, 0.4959], ["Se", "2i", 0.1644, 0.6145, 0.1924], ["Se", "2i", 0.2542, 0.003, 0.4756], ["Se", "2i", 0.3192, 0.0885, 0.7537], ["Se", "2i", 0.4028, 0.5263, 0.6858]], "relaxed_in": "r²SCAN+rVV10", "starting_structure": "a measured one from the Crystallography Open Database"}, "ground_state": {"method": "r²SCAN+rVV10", "program": "our DFT code", "energy_above_hull_meV_per_atom": 71, "magnetic_order": "antiferromagnetic"}, "run_times": {"this_property": ["Our DFT code, r²SCAN+rVV10 single point with Bader charges (74 atoms, 48 k-points, spin-polarised): 9.4 min on 16 vCPUs (Intel Xeon)."]}}